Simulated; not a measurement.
{"formula": "Rh2AgZn3", "space_group": "P4/mmm", "property": "Bader charges", "method": {"name": "r²SCAN, with Bader's analysis of the density", "program": "our DFT code", "known_error": "In our tests on over 100 crystals, our DFT code's and VASP's mean charges of an element differed by 0.01 e in the median, and by about 0.3 e at most, in perchlorates, where our DFT code's match a calculation with all the electrons."}, "notes": ["Sites are numbered by element in the order of the structure's list, and are given only where an element's atoms differ by 0.05 e or more.", "A Bader charge is not an oxidation state: in a salt it's usually smaller, and in an alloy it also counts how the atoms share the space.", "Our own script averages the atoms' charges, and gives any maximum of the density on a bond between two like atoms of a non-metal or metalloid to those atoms.", "Electrons between the atoms, as in an electride, count as an atom's unless the density has a maximum there."], "structure": {"cell": {"a": 3.062, "c": 8.955}, "sites": [["Rh", "2g", 0, 0, 0.3356], ["Ag", "1a", 0, 0, 0], ["Zn", "1d", 0.5, 0.5, 0.5], ["Zn", "2h", 0.5, 0.5, 0.1868]], "relaxed_in": "r²SCAN", "starting_structure": "a calculated one from the Alexandria database"}, "values": {"mean_charges_e": {"Rh": -0.53, "Ag": -0.19, "Zn": 0.42}, "charges_of_unlike_sites_e": {"Zn1": 0.46, "Zn2": 0.4}, "mean_basin_volumes_Å3": {"Rh": 16.5, "Ag": 17.2, "Zn": 11.2}}, "ground_state": {"method": "r²SCAN", "program": "our DFT code", "energy_above_hull_meV_per_atom": 20, "magnetic_order": "none"}, "notes_on_the_results": {"notes": ["The remaining notes are on the crystal's structure and ground state.", "The crystal lies 20 meV per atom above another structure of this formula, one from Alexandria in space group Cmmm."]}, "run_times": {"this_property": ["Our DFT code, r²SCAN single point with Bader charges (6 atoms, 1,014 k-points): 23 s on 4 vCPUs (Intel Xeon)."]}}